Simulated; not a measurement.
{"formula": "Cs6Bi4O9", "space_group": "P-1", "property": "band gap", "method": {"name": "HSE06, without phonons or spin–orbit coupling, but for the values that name the coupling", "program": "dft", "known_error": "In our tests on 150 semiconductors to which it gave 1 to 4 eV, HSE06 missed the measured gap by 0.3 eV on average, and was up to about 1 eV too narrow in ionic ones."}, "notes": ["The change that spin–orbit coupling makes to the gap is from HSE06 made self-consistent with it.", "In our tests on 16 gaps under 4 eV, HSE06 with the coupling was 0.2 eV narrower than measured on average, and it can be 1 eV narrower in an ionic crystal.", "Coordinates of k are in the reciprocal axes of the conventional cell."], "values": {"band_gap_eV": 3.49, "gap_type": "indirect, but nearly direct", "valence_top_at": "zone-boundary point k = (0.5, 0, 0)", "conduction_bottom_at": "zone-boundary point k = (0.5, −0.5, 0)", "least_direct_gap_eV": 3.5, "least_direct_gap_at": "zone-boundary point k = (0.5, −0.5, 0)", "band_gap_with_spin_orbit_eV": 3.41, "least_direct_gap_with_spin_orbit_eV": 3.42}, "structure": {"cell": {"a": 8.192, "b": 9.98, "c": 12.359, "alpha": 104.21, "beta": 94.29, "gamma": 91.57}, "sites": [["Cs", "2i", 0.0607, 0.2626, 0.2592], ["Cs", "2i", 0.1204, 0.0509, 0.6384], ["Cs", "2i", 0.121, 0.8636, 0.0567], ["Cs", "2i", 0.3481, 0.3554, 0.5523], ["Cs", "2i", 0.3846, 0.5411, 0.1354], ["Cs", "2i", 0.4331, 0.7487, 0.7531], ["Bi", "2i", 0.1107, 0.4334, 0.8547], ["Bi", "2i", 0.1674, 0.6675, 0.4127], ["Bi", "2i", 0.3615, 0.1408, 0.9297], ["Bi", "2i", 0.3884, 0.9589, 0.3686], ["O", "2i", 0.0574, 0.431, 0.686], ["O", "2i", 0.2093, 0.7745, 0.2918], ["O", "2i", 0.2036, 0.9776, 0.8574], ["O", "2i", 0.2096, 0.0943, 0.4046], ["O", "2i", 0.2446, 0.2209, 0.0683], ["O", "2i", 0.269, 0.5992, 0.8927], ["O", "2i", 0.2875, 0.2806, 0.8284], ["O", "2i", 0.3153, 0.5088, 0.364], ["O", "2i", 0.4022, 0.8775, 0.5094]], "relaxed_in": "r²SCAN", "starting_structure": "a measured one from the Crystallography Open Database"}, "ground_state": {"method": "r²SCAN", "program": "dft", "energy_above_hull_meV_per_atom": 9, "band_gap_eV": 2.85, "band_gap_with_spin_orbit_eV": 2.76, "magnetic_order": "none"}, "run_times": {"this_property": ["HSE06 single point with band energies, 2 runs (38 atoms, 6 k-points): 41 s (bands at 6 k-points) and 43 s (bands at 2 k-points) on 32 vCPUs.", "HSE06+SOC single point with band energies (38 atoms, 6 k-points, bands at 2 k-points): 4.5 min on 32 vCPUs (Intel Xeon).", "Together these used 3.2 vCPU-hours."]}}